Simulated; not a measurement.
{"formula": "CmSiO4", "space_group": "I4_1/amd", "property": "electric field gradients and quadrupole couplings", "method": {"name": "r²SCAN", "program": "dft", "known_error": "In our tests on 74 crystals, none a known magnet or with a U, 83 quadrupole couplings lay typically 10% from the measured ones, but small ones can be far off, and in four salts with nearly degenerate d orbitals Fe's Mössbauer splittings were mostly 1.6 to 3 times too large."}, "notes": ["The gradients are for atoms at rest. Vzz is the tensor's principal value of largest size. A coupling is the size of eQVzz/h, for the isotope's tabulated quadrupole moment Q (Stone, IAEA, INDC(NDS)-0833, 2021).", "Spin–orbit coupling is left out, which can move the gradients at and beside Cm. In our tests it moved some heavy elements' by next to nothing, and Bi's in Bi₂Se₃ by over half.", "The gradients are those of the magnetic state, whose order, uneven filling of the orbitals or slight distortion can give a site a gradient or an asymmetry that the structure's symmetry forbids. Where it makes a site's atoms differ, the largest is given. An NQR line leaves out the hyperfine field of that order, which would split it.", "The remaining notes are on the crystal's structure and ground state.", "Nearly all the compounds of Cm from which the hull is built are copies of like elements' compounds, so a missing competing phase is likelier than usual.", "A partly filled 5f shell has several states in r²SCAN, and a calculation can end in one that is up to 0.1 eV per atom above the lowest, with another gap and another ranking of the magnetic orders.", "The ground state's moments on curium are the spins alone, without the orbital moments that spin–orbit coupling brings. The real moments on curium, and their order, may be quite different, or they may vanish.", "r²SCAN can choose the wrong magnetic order in a metal."], "caution": "Some of these results are doubtful; see the notes after them.", "structure": {"origin_choice": 2, "cell": {"a": 6.997, "c": 6.27}, "sites": [["Cm", "4a", 0, 0.75, 0.125], ["Si", "4b", 0, 0.25, 0.375], ["O", "16h", 0, 0.0718, 0.2081]], "relaxed_in": "r²SCAN", "starting_structure": "a guess, made by putting other elements into another crystal's structure, with its cell estimated from like compounds, by learned potentials and a fit to DFT's volumes"}, "values": {"sites": {"Cm": {"Vzz_1e21_V_per_m2": null}, "Si": {"Vzz_1e21_V_per_m2": -1.9, "asymmetry": 0.0}, "O": {"Vzz_1e21_V_per_m2": -4.38, "asymmetry": 0.13, "Vzz_axis": "at right angles to c", "isotope": "17O", "quadrupole_coupling_size_MHz": 2.71, "highest_NQR_line_MHz": 0.811}}}, "ground_state": {"method": "r²SCAN", "program": "dft", "energy_above_hull_meV_per_atom": 101, "magnetic_order": "ferromagnetic"}, "notes_on_the_results": {"notes": ["In 10²¹ V/m², Vzz comes out as −1.18 (asymmetry 0.00) at Cm. That isn't given as a value, since the f shell may be partly filled, and this calculation can't be relied on for which of its orbitals are filled.", "Among the atoms of O, Vzz lies along 2 different directions.", "By Löwdin's projections, O's p orbital along the axis of Vzz holds 1.75 electrons, and the two across it 1.62 each on average. These counts move charge from anions to cations, so they compare only between sites with like neighbours, and to about 0.03 electron. In our tests an imbalance of under 0.2 electron followed the gradient poorly.", "At Si, a coarser mesh of k-points may change the gradient by up to a quarter, or by 0.04 × 10²¹ V/m² where it is small.", "The remaining notes are on the crystal's structure and ground state.", "r²SCAN puts the filled 5f levels of curium too high and the empty ones too low, which can close a gap, and then makes its magnetic order unreliable. Such salts are usually insulators, so the real crystal may well have a gap.", "Spin–orbit coupling takes the ground state's density of states at the Fermi level from 0.40 to 0.61 per eV per atom. So large a change may come from a sharp peak, and is then unreliable."]}, "run_times": {"this_property": ["r²SCAN single point with electric field gradients, 2 runs (12 atoms, spin-polarised): 17 s (576 k-points) and 46 s (11×11×11 k-mesh) on 16 vCPUs (Intel Xeon).", "r²SCAN single point (12 atoms, 576 k-points, spin-polarised): 19 s on 16 vCPUs (Intel Xeon).", "Together these used 22 vCPU-minutes."]}}